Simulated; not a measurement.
{"formula": "BiInS2", "space_group": "C2/m", "property": "vacancy", "of": {"defect": "S vacancy", "site": ["S", "4i", 0.4156, 0, 0.828], "charge": 0}, "method": {"name": "r²SCAN+rVV10 supercell, relaxed in a fixed cell", "program": "dft", "known_error": "In 25 pure metals the vacancy's energy was 0.3 eV from the measured one on average and up to 1.1 eV off; no alloy or metallic compound was checked, and of magnetic compounds only two oxides, whose O vacancies were 0.3 and 0.9 eV too high."}, "notes": ["It is in a supercell of 48 atoms that repeats every 12.0 Å.", "Its cell was run without spin, so no moment was looked for.", "In the compound the chemical potential of S is at most its element's, and wherever it is lower, the vacancy costs less by as much.", "An element's sites are numbered in the order in which the structure lists them.", "The values leave out spin–orbit coupling."], "caution": "Some of these results are doubtful; see the notes after them.", "structure": {"cell": {"a": 16.721, "b": 3.987, "c": 6.389, "beta": 91.21}, "sites": [["Bi", "4i", 0.2466, 0, 0.6823], ["In", "2a", 0, 0, 0], ["In", "2d", 0, 0.5, 0.5], ["S", "4i", 0.0852, 0, 0.6631], ["S", "4i", 0.4156, 0, 0.828]], "relaxed_in": "r²SCAN+rVV10", "starting_structure": "a calculated one from the Alexandria database"}, "values": {"formation_energy_with_its_atom_put_in_its_element_eV": 1.87, "the_same_with_no_atom_moved_eV": 3.05, "element_as": "orthorhombic S₈ (space group Fddd)", "change_of_net_moment_muB": null}, "ground_state": {"method": "r²SCAN+rVV10", "program": "dft", "energy_above_hull_meV_per_atom": 32, "magnetic_order": "none"}, "notes_on_the_results": {"notes": ["Another defect let the crystal relax to a form that is 5 meV per atom lower, so the crystal may be unstable, though in a metal so small a gain may come from the sampling of k-points.", "Of the sites that DFT relaxed, the cheapest is S2.", "Relaxing moves the nearest atoms: 3 In by between 0.22 Å inwards and 0.28 Å outwards; 1 Bi by 1.78 Å inwards. The distances that shorten by 0.4 Å or more, to under 3.6 Å, are 1 Bi–In from 4.42 to 3.11 Å, 1 Bi–Bi from 3.99 to 3.33 Å and 2 Bi–S from 4.13 to 3.48 Å. Further out, 2 Bi move by 1.2 Å.", "A learned potential (PET-OMat) gave DFT its first guesses. It also pushed the atoms around this vacancy to look for other minima, and the lowest that it reached in that way led DFT to the form that counts. Such a search can miss a still lower one. Also relaxed: S1 from a pushed guess, 0.23 eV higher (its largest move is Bi's 1.03 Å and its shortest new contact is Bi–In at 3.07 Å); S1 from its first guess, 0.35 eV higher (its largest move is Bi's 1.34 Å and its shortest new contact is Bi–In at 3.42 Å); S2 from the undistorted crystal, 0.72 eV higher (its largest move is In's 0.67 Å); S2 from its first guess, 0.95 eV higher. That comparison is only on the relaxation's coarser k-points.", "The remaining notes are on the crystal's structure and ground state.", "Spin–orbit coupling takes the ground state's density of states at the Fermi level from 0.03 to 0.06 per eV per atom."]}, "run_times": {"this_property": ["The learned potential PET-OMat, relaxations of a supercell with a vacancy (47 atoms, 2 defect positions): 69 s on 16 vCPUs (Intel Xeon).", "r²SCAN+rVV10 relaxation in a fixed cell, 7 runs (16 k-points): from 45 s (47 atoms, 8 steps) to 78 s (48 atoms, 12 steps) on 16 vCPUs (AMD EPYC), summing to 7.3 min.", "r²SCAN+rVV10 single point, 5 runs: from 14 s (8 atoms, 750 k-points) to 1.7 min (47 atoms, 5×5×5 k-mesh) on 16 vCPUs (AMD EPYC), summing to 4.2 min.", "r²SCAN+rVV10 single point (8 atoms, 96 k-points): 15 s on 4 vCPUs (AMD EPYC).", "Together these used 3.4 vCPU-hours.", "Its runs, timed or not, include those on the perfect crystal, but not any shared ones behind its element's energy."]}}